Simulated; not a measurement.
{"step": "CHCHCCCH* → CHCHC* + CHC*", "face": "CoSi(100)", "about": "Part of a network of reactions for the thermal atomic layer deposition of CoSi on itself. The slab was cut from the crystal at rev-vdW-DF2's lattice (a = 4.419 Å), and is 7.5 Å thick, with its lowest 50% of atoms held and Co and Si outermost. In rev-vdW-DF2 it had the lowest surface energy, by only 1 to 3%, of 29 endings of 6 low-index faces that aren't polar, each in its smallest cell, at chemical potentials midway between those of the film's equilibria with its two neighbouring solids. In rev-vdW-DF2's tests of this slab with Cl, CO and an adatom, a finer k-mesh than the energies' moved an energy of adsorption by up to 0.008 eV (0.5%), a wider cell (where the site was the same) by 0.005 eV (0.3%), and more held layers by 0.01 eV (0.7%), where the percentages are of those energies' mean size. The clean slab has no moment in rev-vdW-DF2, but r²SCAN+rVV10 has a magnetic state that is 20 meV an atom lower, which isn't used.", "method": "Plane-wave PAW DFT in our DFT code. rev-vdW-DF2 made the structures and vibrations, from starts that learned potentials proposed, and r²SCAN+rVV10, optB88-vdW and RPBE are single points on those structures. optB88-vdW is close kin to rev-vdW-DF2, so their agreement shows little, and RPBE has no dispersion, so it binds large fragments too weakly. A star marks what is adsorbed. Each fragment is alone in its cell on a clean face, where a film that grows is crowded and rough. Energies are electronic, with no zero-point energy unless they say so. The slab is Co48Si48, with its lowest 48 atoms held, in a cell of 1.17 nm² by 22.5 Å, with a dipole correction. Its k-mesh is 2×2 shifted for structures and 3×3 for energies, which are extrapolated from a Gaussian smearing of 0.2 eV. Each energy had a search for lower electronic states. rev-vdW-DF2's also tested for a magnet, and the other methods have spin only where it found one. Wavenumbers are with the slab held still, so by the reduced mass the stretch of a bond to one of its atoms is too low, by up to about half where that atom is much the lighter. Reactants and products are each at their lowest found, and apart, from runs that aren't among those timed here. Atoms count as bonded within 1.22 times the sum of their covalent radii plus 0.1 Å, and hollows of different stacking aren't told apart.", "search": "The learned potential PET-MAD began 18 scans and 40 guesses with the bonds half made, and refined the lowest, which it also tried at 24 other places. Another learned potential climbed from 32 copies of the lowest tops. DFT tried 1 of the lowest paths, and a lower one may exist. Moves between sites and conformers are taken to be faster than the step. One calculator jumped between all these structures, which is the likely cause of any warning on its trajectory's energy.", "known_errors": ["Against 15 barriers of small molecules on Ru, Rh, Ir and NiAl, derived from measurements (three are those of functionals that match molecular beams, one of them RPBE), the mean absolute error was 0.41 eV (46% of the mean size) in rev-vdW-DF2, 0.50 (55%) in r²SCAN+rVV10, 0.35 (39%) in optB88-vdW and 0.16 (18%) in RPBE. On average rev-vdW-DF2 put the 7 from the gas 0.56 eV (77%) too low, the 5 splittings on the surface 0.29 eV (31%) too low and the 3 recombinations 0.28 eV (22%) too high. In rev-vdW-DF2, 29 differences between them of over 0.2 eV (0.87 on average) were 58% off, and 86% had the right sign. So rev-vdW-DF2 missed our pass mark (0.2 eV and 25%, with differences under 50% off and 85% right in sign). RPBE met it. Trends between faces are barely tested. No measured case had a halogen, a precursor or a large ligand, or was on Mo or a silicide.", "A random 162 steps were searched again on PET-MAD alone, about three times as hard and from another seed. In rev-vdW-DF2 its top was over 0.1 eV lower (about 14% of a typical barrier) in 24, and that much higher in 11. Only 10 of the lower ones were converged saddles that lead to the products, and those were at most 0.5 eV lower.", "As a test of the program alone, VASP made r²SCAN+rVV10 single points on the same structures for 1099 steps of smaller fragments without spin. Its barriers differed from our DFT code's by a mean 0.004 eV (0.6% of their mean size), and by at most 0.03."], "outcome": "The top is a saddle that was converged on DFT's forces, with a negative curvature along its mode. DFT relaxations from its two sides gave the structures before and after it. Those could stop at 0.05 eV/Å, so either may be a shelf and no true minimum.", "top_above_the_reactants_eV": {"rev-vdW-DF2": 1.19, "r²SCAN+rVV10": 1.21, "optB88-vdW": 1.11, "RPBE": 1.19, "range": "0.10 eV, 9% of their mean size (0.10 eV without RPBE)"}, "reaction_energy_eV": {"rev-vdW-DF2": 0.75, "r²SCAN+rVV10": 0.73, "optB88-vdW": 0.63, "RPBE": 0.61, "range": "0.14 eV, 21% of their mean size (0.12 eV without RPBE)", "signs": "agree"}, "rates": {"about": "By transition-state theory, at kT/h over the highest in free energy of the top and the two sides, with no tunnelling, diffusion or count of equivalent paths. Where two fragments meet, a constant is per site, and is to be multiplied by both coverages. The adsorbate's atoms vibrate harmonically on a rigid slab, with imaginary modes and those under 50 cm⁻¹ raised to that, which understates the entropy of what is loosely bound.", "°C": [200, 300, 400], "forward": {"rev-vdW-DF2_zero_point_change_to_the_top_eV": -0.07, "rev-vdW-DF2_prefactor_over_the_top_at_300_°C_per_s": "1.5e+13", "log10_rate_constant_per_s": {"rev-vdW-DF2": [1.1, 3.3, 4.8], "r²SCAN+rVV10": [0.9, 3.1, 4.7], "optB88-vdW": [2.0, 4.0, 5.5], "RPBE": [1.1, 3.3, 4.8], "range": [1.1, 0.9, 0.8], "range_without_RPBE": [1.1, 0.9, 0.8]}}, "backward": {"rev-vdW-DF2_zero_point_change_to_the_top_eV": -0.01, "rev-vdW-DF2_prefactor_over_the_top_at_300_°C_per_s": "2.7e+12", "log10_rate_constant_per_s": {"rev-vdW-DF2": [7.9, 8.7, 9.2], "r²SCAN+rVV10": [7.4, 8.3, 8.9], "optB88-vdW": [7.4, 8.3, 8.9], "RPBE": [6.4, 7.4, 8.2], "range": [1.5, 1.3, 1.0], "range_without_RPBE": [0.5, 0.4, 0.3]}}}, "in_rev-vdW-DF2": {"apart": {"CHCHCCCH*": "C to 1 Co and 1 Si (×2); C to 1 Co and 2 Si; C to 2 Co and 1 Si; C to 1 Co", "CHC*": "C to 1 Co and 1 Si; C to 1 Co", "CHCHC*": "C to 2 Co and 2 Si; C to 1 Co; C to 1 Co and 1 Si"}, "along_the_path": {"before": {"eV_against_the_top_on_the_structures_mesh": -0.83, "parting_C3–C4_Å": 1.49, "bonded": "C to 1 Co (×2); C to 1 Co and 1 Si (×2); C to 2 Co and 1 Si"}, "top": {"eV_against_the_top_on_the_structures_mesh": 0.0, "parting_C3–C4_Å": 2.17, "bonded": "C to 1 Co (×2); C to 1 Co and 1 Si (×2); C to 2 Co and 1 Si"}, "after": {"eV_against_the_top_on_the_structures_mesh": -0.17, "parting_C3–C4_Å": 2.74, "bonded": "C to 1 Co (×2); C to 1 Co and 1 Si (×2); C to 2 Co and 1 Si"}}, "at_the_top": {"bonds_to_the_slab_Å": {"C1–Co(s)": [1.9], "C3–Si(s)": [1.85], "C3–Co(s)": [1.99], "C4–Co(s)": [1.92, 2.03], "C4–Si(s)": [1.93], "C5–Co(s)": [2.07], "C7–Si(s)": [1.88], "C7–Co(s)": [2.11]}, "own_bonds_Å": {"C1–H2": 1.09, "C1–C3": 1.31, "C4–C5": 1.43, "C5–H6": 1.1, "C5–C7": 1.41, "C7–H8": 1.09}, "bader_charge_e": -2.6, "bader_charges_e": {"C1": -0.24, "H2": 0.1, "C3": -0.82, "C4": -0.9, "C5": -0.06, "H6": 0.06, "C7": -0.78, "H8": 0.05}, "work_function_eV": {"clean": 4.79, "with_it": 4.46}, "d_band_centre_of_the_bonded_atoms_when_clean_eV": -1.15, "largest_move_of_a_slab_atom_Å": 0.2, "wavenumbers_cm-1": "292i 198 248 297 323 360 410 478 497 509 518 607 695 793 838 884 1017 1137 1253 1326 1532 3031 3058 3154", "structure_Å": "C1 0.00 0.00 1.96; H2 -0.45 0.43 2.85; C3 0.37 -1.14 1.43; C4 -1.06 -2.59 0.69; C5 -1.85 -3.05 1.80; H6 -2.01 -2.44 2.69; C7 -2.51 -4.27 1.56; H8 -3.27 -4.65 2.26; Co(s) 0.24 0.33 0.10; Si(s) 1.35 -1.96 0.08; Co(s) -0.33 -3.54 -0.81; Si(s) -1.34 -1.21 -0.64; Co(s) -2.98 -2.85 0.07; Si(s) -1.85 -5.18 0.06"}}, "run_times": ["a search for a fragment's poses with the learned potential PET-MAD (104 atoms): 850 s on 16 vCPUs (AMD EPYC).", "a search for a step's saddles with the learned potential PET-MAD (104 atoms): 1,347 s on 16 vCPUs (AMD EPYC).", "rev-vdW-DF2 search for a saddle and its ends in our DFT code, with the learned potential PET-MAD choosing the steps (104 atoms): 426 s on 16 vCPUs (AMD EPYC).", "rev-vdW-DF2 relaxation of a slab in our DFT code (96 atoms): 26 s on 16 vCPUs (AMD EPYC).", "rev-vdW-DF2 single point on a slab in our DFT code, with a search for lower electronic states, 3 runs (96 to 104 atoms): 20 to 640 s each on 16 vCPUs (AMD EPYC).", "r²SCAN+rVV10 single point on a slab in our DFT code, with a search for lower electronic states, 2 runs (96 to 104 atoms): 140 to 256 s each on 16 vCPUs (AMD EPYC).", "optB88-vdW single point on a slab in our DFT code, with a search for lower electronic states, 2 runs (96 to 104 atoms): 38 to 81 s each on 16 vCPUs (AMD EPYC).", "RPBE single point on a slab in our DFT code, with a search for lower electronic states, 2 runs (96 to 104 atoms): 33 to 68 s each on 16 vCPUs (AMD EPYC).", "searches for saddles and their ends with a learned potential, and not DFT (104 atoms): 8 s on one shared H100.", "rev-vdW-DF2 force constants of an adsorbate by finite differences in our DFT code, 2 runs (104 atoms): 356 to 518 s each on 16 vCPUs (AMD EPYC)."]}